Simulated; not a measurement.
{"formula": "Li(N2H4)2(BH4)", "space_group": "Pca2_1", "property": "effective masses", "method": {"name": "r²SCAN+rVV10 without spin–orbit coupling or phonons, as the bare bands' conductivity masses, averaged over each edge's carriers at 300 K", "program": "The DFT code and BoltzTraP2 26.3.1", "known_error": "We have no test on bands as narrow as its holes', whose masses depend strongly on the functional, and whose real carriers often hop as small polarons, while in our tests the electrons' masses of 12 semiconductors were 8% off HSE06's."}, "notes": ["A carrier's mass is the harmonic mean over directions.", "The distance to the next band is the least at one k-point, among the states within 0.1 eV of the edge.", "A density-of-states mass gives the effective density of states at 300 K, and can lie under the conductivity mass where a band isn't parabolic.", "Coordinates of k are in the reciprocal axes of the conventional cell.", "The remaining notes are on the crystal's structure and ground state.", "The gap in r²SCAN+rVV10 is typically 20 to 30% too narrow, by our tests."], "caution": "Some of these results are doubtful; see the notes after them.", "structure": {"cell": {"a": 11.739, "b": 6.373, "c": 7.378}, "sites": [["Li", "4a", 0.2195, 0.0132, -0.0321], ["B", "4a", -0.0037, 0.3158, 0.2806], ["N", "4a", 0.1359, 0.1695, 0.7604], ["N", "4a", 0.1485, 0.8633, 0.3366], ["N", "4a", 0.2109, 0.2483, 0.6208], ["N", "4a", 0.1828, 0.7909, 0.1598], ["H", "4a", -0.0181, 0.785, 0.6426], ["H", "4a", 0.0011, 0.7989, 0.9135], ["H", "4a", 0.0843, 0.0616, 0.7], ["H", "4a", 0.091, 0.9814, 0.3177], ["H", "4a", 0.0994, 0.6073, 0.7687], ["H", "4a", 0.0674, 0.4554, 0.2995], ["H", "4a", 0.0846, 0.2889, 0.8038], ["H", "4a", 0.107, 0.7469, 0.4051], ["H", "4a", 0.168, 0.3559, 0.5443], ["H", "4a", 0.1246, 0.6872, 0.1096], ["H", "4a", 0.2427, 0.7117, 0.6778], ["H", "4a", 0.2233, 0.3227, 0.1836]], "relaxed_in": "r²SCAN+rVV10", "starting_structure": "a measured one from the Crystallography Open Database"}, "values": {"electron_mass_mₑ": 2.0, "electron_masses_by_direction_mₑ": {"along a": 0.91, "along b": 4.1, "along c": 5.4}, "electron_density_of_states_mass_mₑ": 3.5, "effective_density_of_conduction_states_at_300_K_per_cm3": 1.7e+20, "conduction_bottom_at": "near k = (0, 0, 0.19)", "distance_to_the_next_conduction_band_eV": 0.0, "hole_mass_mₑ": 7.4, "hole_masses_by_direction_mₑ": {"along a": 5.8, "along c": 6.5, "along b": 13}, "hole_density_of_states_mass_mₑ": 5.9, "effective_density_of_valence_states_at_300_K_per_cm3": 3.6e+20, "valence_top_at": "zone-boundary point k = (0, 0.5, 0)", "distance_to_the_next_valence_band_eV": 0.0}, "ground_state": {"method": "r²SCAN+rVV10", "program": "dft", "energy_above_hull_meV_per_atom": 223, "magnetic_order": "none"}, "notes_on_the_results": {"notes": ["HSE06 puts the conduction bottom at Γ, so the electrons' masses may differ from these.", "The remaining notes are on the crystal's structure and ground state.", "The crystal's relaxation moved far from the starting structure.", "Its volume ends 8% smaller than in the measured structure from which it began. The calculation leaves out thermal and zero-point expansion."]}, "run_times": {"this_property": ["r²SCAN+rVV10 single point with band energies, 7 runs (72 atoms, 18 k-points): from 9 s (bands at 1 k-point) to 85 s (bands at 320 k-points) on 16 vCPUs (AMD EPYC), summing to 5.3 min.", "BoltzTraP2, band interpolation and Boltzmann transport (72 atoms, 13 bands, 463 irreducible k-points): 14 s on 4 vCPUs (AMD EPYC).", "Together these used 86 vCPU-minutes."]}}